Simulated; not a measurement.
{"formula": "BaSbO2F", "space_group": "Cmcm", "property": "phonon spectrum", "method": {"name": "harmonic phonons by finite displacements in r²SCAN", "program": "Our DFT code for the forces and phonopy 4.13 for the interpolation, with our own scripts for the force constants and sums", "known_error": "In our tests of r²SCAN, 11 of 136 crystals with a measured structure had an imaginary mode, and in 7 crystals whose lowest mode was at 20i to 73i cm⁻¹, VASP's lay within 9 cm⁻¹ of it."}, "notes": ["The force constants are from frozen waves at 6 distinct wavevectors, on a superlattice that is at least 10 Å across.", "The LO–TO splitting is from Born charges and ε∞ found by perturbation theory in our DFT code with r²SCAN.", "The optical frequencies at Γ are without the shift of the longitudinal modes.", "The zone's boundary is listed only where a wave doubles the cell.", "The dispersion's lines are in the reciprocal axes of the conventional cell, and run from Γ up to the wave that doubles the primitive cell. A point with * is interpolated, which is least sure for the lowest branches, and can make a real mode imaginary. At ζ = 0 the longitudinal modes have their shift for that direction.", "A negative frequency is an imaginary one.", "Wavevectors q are in the reciprocal axes of the conventional cell. After ≡ comes the shortest equivalent one.", "The values leave out spin–orbit coupling.", "The remaining notes are on the crystal's structure and ground state.", "The gap in r²SCAN is typically 20 to 30% too narrow, by our tests."], "caution": "Some of these results are doubtful; see the notes after them.", "values": {"has_imaginary_modes": true, "most_imaginary_frequency_cm-1": -51, "most_imaginary_at": "q = (1, 0, 0) ≡ (0, 1, 0)", "highest_frequency_cm-1": 676, "optical_frequencies_at_gamma_cm-1": [-5, 10, 65, 68, 89, 91, 95, 108, 113, 121, 121, 123, 127, 136, 200, 243, 254, 269, 372, 397, 427, 449, 463, 542, 578, 616, 656], "highest_longitudinal_frequency_at_gamma_cm-1": 676, "frequencies_at_zone_boundary_cm-1": {"q = (1, 0, 0) ≡ (0, 1, 0)": [-51, -36, -15, 73, 79, 80, 81, 87, 88, 103, 105, 106, 108, 110, 117, 137, 204, 206, 237, 254, 267, 372, 397, 449, 462, 464, 543, 578, 621, 672], "q = (1, 0, 1/2) ≡ (0, 1, 1/2)": [-37, -37, 66, 66, 75, 75, 88, 88, 93, 93, 110, 110, 118, 118, 147, 147, 226, 226, 260, 260, 362, 362, 421, 421, 499, 499, 599, 599, 610, 610], "q = (1/2, 1/2, 0)": [-23, -9, 43, 48, 75, 76, 77, 85, 87, 95, 103, 103, 123, 135, 139, 155, 164, 195, 236, 251, 305, 391, 409, 421, 456, 550, 552, 560, 608, 653], "q = (0, 0, 1/2)": [24, 24, 50, 50, 51, 51, 76, 76, 102, 102, 111, 111, 116, 116, 165, 165, 229, 229, 261, 261, 349, 349, 421, 421, 499, 499, 600, 600, 622, 622], "q = (1/2, 1/2, 1/2)": [48, 48, 53, 53, 72, 72, 79, 79, 98, 98, 105, 105, 109, 109, 162, 162, 226, 226, 288, 288, 341, 341, 474, 474, 518, 518, 571, 571, 602, 602]}, "dispersion_cm-1": {"(ζ, 0, 0)": {"ζ = 0": [0, 0, 0, 10, 65, 68, 89, 91, 95, 99, 108, 113, 121, 121, 123, 136, 167, 200, 243, 254, 269, 371, 397, 427, 449, 542, 550, 578, 616, 656], "ζ = 1/2*": [-23, -7, 42, 50, 69, 74, 78, 82, 86, 95, 104, 109, 131, 131, 139, 146, 169, 195, 237, 251, 303, 391, 410, 421, 456, 550, 552, 560, 609, 652], "ζ = 1": [-51, -36, -15, 73, 79, 80, 81, 87, 88, 103, 105, 106, 108, 110, 117, 137, 204, 206, 237, 254, 267, 372, 397, 449, 462, 464, 543, 578, 621, 672]}, "(0, ζ, 0)": {"ζ = 0": [-5, 0, 0, 0, 10, 65, 68, 89, 91, 95, 108, 121, 121, 123, 127, 133, 200, 204, 243, 254, 269, 371, 397, 449, 463, 463, 542, 578, 616, 676], "ζ = 1/2*": [-46, -24, -11, 54, 54, 69, 72, 87, 96, 97, 108, 110, 116, 119, 127, 133, 203, 204, 240, 254, 268, 372, 397, 449, 462, 463, 543, 578, 618, 674], "ζ = 1": [-51, -36, -15, 73, 79, 80, 81, 87, 88, 103, 105, 106, 108, 110, 117, 137, 204, 206, 237, 254, 267, 372, 397, 449, 462, 464, 543, 578, 621, 672]}, "(0, 0, ζ)": {"ζ = 0": [-5, 0, 0, 0, 10, 65, 83, 91, 95, 108, 113, 121, 121, 123, 127, 127, 136, 209, 243, 254, 269, 371, 427, 449, 463, 542, 578, 579, 616, 656], "ζ = 1/6*": [-8, 14, 15, 21, 49, 70, 80, 85, 94, 111, 117, 118, 120, 123, 138, 143, 155, 209, 251, 262, 271, 379, 417, 450, 463, 537, 582, 585, 614, 652], "ζ = 1/4*": [-4, 20, 23, 31, 62, 74, 76, 77, 94, 109, 114, 115, 119, 120, 148, 150, 190, 210, 248, 272, 281, 388, 405, 447, 467, 531, 586, 593, 612, 646], "ζ = 1/2": [24, 24, 50, 50, 51, 51, 76, 76, 102, 102, 111, 111, 116, 116, 165, 165, 229, 229, 261, 261, 349, 349, 421, 421, 499, 499, 600, 600, 622, 622]}}, "density_of_states": {"bin_width_cm-1": 40, "percent_of_modes": [4, 15, 22, 9, 4, 4, 6, 3, 1, 3, 4, 5, 2, 4, 5, 4, 2], "percent_imaginary": 2.6}, "mean_frequency_cm-1": null, "zero_point_energy_meV_per_atom": null, "vibrational_entropy_J_per_K_mol_atoms": null, "isochoric_heat_capacity_J_per_K_mol_atoms": null}, "structure": {"cell": {"a": 5.56, "b": 12.583, "c": 5.328}, "sites": [["Ba", "4c", 0, 0.1456, 0.25], ["Sb", "4c", 0, 0.4282, 0.25], ["O", "8e", 0.2735, 0, 0], ["F", "4c", 0, 0.7573, 0.25]], "relaxed_in": "r²SCAN", "starting_structure": "a calculated one from the Open Quantum Materials Database"}, "ground_state": {"method": "r²SCAN", "program": "our DFT code", "energy_above_hull_meV_per_atom": 86, "magnetic_order": "none"}, "notes_on_the_results": {"notes": ["There are imaginary modes at 4 of the 6 wavevectors that were calculated. The lowest calculated mode is 51i cm⁻¹ at the zone-boundary point q = (1, 0, 0) ≡ (0, 1, 0). It has 47% of its kinetic energy on Ba, 25% on F and 22% on Sb, and moves the atoms mostly along a. F moves furthest. So the crystal would distort at 0 K, unless zero-point motion prevents it. Heat can make such a structure stable, which harmonic phonons can't show.", "The sums over the modes don't count as values, since they need every mode to be real. With every imaginary mode, which is 2.6% of all, taken as a real one of the same size, the sums over the zone give a mean frequency of 242 cm⁻¹, a zero-point energy of 45.1 meV per atom, and at 298 K an entropy of 32.8 and a heat capacity of 21.3 J/(K·mol of atoms)."]}, "run_times": {"this_property": ["Our DFT code, r²SCAN single point, 11 runs (10 atoms, 128 k-points): 17 to 43 s each on 4 vCPUs (Intel Xeon), summing to 6.0 min.", "Our DFT code, r²SCAN single point, 32 runs (20 atoms, 64 k-points): 8 to 26 s each on 16 vCPUs, summing to 6.7 min.", "Our DFT code, r²SCAN DFPT permittivity and Born charges with their ground state (10 atoms, 48 k-points, further k-points of its own for the field's response): 11 s on 16 vCPUs (AMD EPYC).", "phonopy, phonon spectrum and thermal properties from given force constants (10 atoms): 4 s on 4 vCPUs (AMD EPYC).", "phonopy, phonon density of states from given force constants (10 atoms): 2 s on 4 vCPUs (AMD EPYC).", "phonopy, phonon dispersion from given force constants (10 atoms): 2 s on 4 vCPUs (AMD EPYC).", "Together these used 2.3 vCPU-hours."]}}